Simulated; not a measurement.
{"material": "amorphous SiO₂/largely crystalline HfO₂ with an oxide layer of 50% Ba and 50% W", "family": "dipole layers between amorphous silica and largely crystalline hafnia", "design": {"dopant": "Ba", "codopant": "W", "share": 50}, "added_cations_1e14_per_cm2": {"Ba": 3.63, "W": 3.63}, "method": "Learned potentials made this structure. NEP89 quenched the two films, and PET-MAD relaxed them, and then, with every mass set to 25 u, melted the middle of the stack at 5000 K, held it at 3200 K for 4.5 ps, cooled it to 1400 K in 9 ps and then to 100 K, and relaxed it. r²SCAN at 500 eV (PAW, Γ point, dipole correction) then relaxed it for up to 12 steps, towards 0.12 eV/Å. Atoms tagged 0 stayed where the potentials put them, and those tagged 2 moved as one body. The undoped stacks' and crystalline oxides' values were calculated beforehand in the DFT code, with the same PAW files. A threshold shift is the vacuum step of a blank, which is the same stack with a layer of HfO₂, less this stack's.", "check_against_measurements": "This method missed its check: for six elements, differences between mean shifts were 0.32 V off, where 0.25 was allowed and predicting no change gives 0.44. That supports a large change's direction, and not its size. The other quantities are unchecked. No measured shift was compared for Ba. No measured shift was compared for W.", "limits": "There is no silicon channel, gate metal or fixed charge, and the layer was put at the interface by hand. The potentials have no explicit long-range electrostatics. PET-MAD's energies favour large dipoles more than r²SCAN's do, so it probably exaggerates differences between layers. The slab's free faces can set its gap. The melt's height is fixed by an assumed volume for each oxide, which the added thickness mostly repeats.", "note": "This is one small glass. Its step scatters from glass to glass by 0.6 to 1.2 V, depending on the layer, so only the mean of many is a prediction. A state's shares are as the DFT code divides it among the atoms, and another division would give other shares.", "zero_of_the_shifts": "The blank only adds HfO₂ to HfO₂, which should shift nothing, yet its vacuum step lies 0.26 ± 0.05 V from that of the stack with no layer, for an unknown cause. So the zero of these shifts is unsure by about that much, and those from the blank were mostly more negative than the measured ones.", "threshold_shift_of_all_cells_V": {"mean": -0.804, "standard_error": 0.086, "cells": 128, "mean_from_the_stack_with_no_layer": -0.54}, "r2SCAN": {"vacuum_step_hafnia_less_silica_eV": 1.187, "slab_gap_eV": 2.931, "highest_filled_state_shares": {"O": 0.95, "Si": 0.0, "Hf": 0.05, "W": 0.0, "Ba": 0.0}, "lowest_empty_state_shares": {"O": 0.37, "Si": 0.0, "Hf": 0.05, "W": 0.57, "Ba": 0.01}, "threshold_shift_V": -2.814, "largest_force_left_eV_per_angstrom": 0.118, "dopants": {"Ba": {"effective_coordination_number": 5.55, "oxygen_bond_angstrom": 2.715, "share_of_its_oxygens_on_Si": 0.36, "share_of_its_oxygens_on_Hf": 0.64}, "W": {"effective_coordination_number": 4.43, "oxygen_bond_angstrom": 1.833, "share_of_its_oxygens_on_Si": 0.0, "share_of_its_oxygens_on_Hf": 0.72}}, "Si_O_Si_bridges": 46, "oxygens_on_one_Si": 4, "O_O_bonds": 0}, "structure_from_the_learned_potentials": {"cell_angstrom": [10.5, 10.5, 30.0], "elements": "O O O Si O Si Si Si O O O O O O Si O Si Si O O O O O O Si O Si O O Si Si Si O Si O O O Si Si O O O O O O O O Si O O O Si O Si O O O O O O Si O Si O Si O Si O Si O Si O O O O O O O Hf O O O O O O Hf Hf Hf O Hf O Hf O O Hf O O O O O O O O O O Hf O O Hf O O O O Hf O Hf Hf O O O O Hf O Hf O O Hf O O O Hf Hf O O Hf Hf Hf Hf O Hf Hf O O Hf O O O O W O O O O O Ba O W O Ba Ba W O O O O W O Ba", "tags": "101000111111111001111000110001010101111100111011101011100000001001110000112112112122122211111222121211211222112211112222212112211111212222212221111111111111111111111111", "positions_angstrom": [[4.769, 1.27, 16.693], [4.009, 0.845, 5.658], [0.938, 1.442, 11.703], [4.506, 9.771, 5.773], [3.148, 3.468, 6.126], [2.521, 4.906, 6.722], [3.26, 4.943, 9.656], [9.511, 2.921, 9.048], [5.046, 10.137, 12.215], [9.758, 5.739, 10.87], [8.753, 5.977, 15.138], [10.171, 9.174, 12.134], [1.868, 5.592, 10.138], [5.704, 7.82, 11.313], [5.049, 1.323, 12.3], [4.399, 2.02, 8.018], [7.486, 9.611, 5.965], [4.031, 1.98, 9.634], [3.417, 1.448, 12.608], [2.959, 0.804, 10.087], [7.566, 9.798, 11.73], [7.993, 0.663, 5.824], [10.472, 0.589, 6.208], [8.596, 8.468, 5.55], [6.05, 9.419, 11.22], [7.144, 5.826, 10.371], [9.773, 7.464, 6.106], [3.448, 8.718, 5.062], [9.188, 4.302, 8.236], [2.398, 0.667, 11.619], [3.411, 1.947, 6.721], [8.275, 5.874, 11.549], [0.634, 7.739, 5.217], [0.42, 2.798, 10.984], [2.069, 1.305, 7.379], [2.195, 9.564, 11.997], [1.24, 6.937, 12.255], [8.756, 8.732, 11.487], [0.806, 5.614, 11.338], [9.242, 2.756, 10.702], [2.666, 6.396, 6.014], [0.243, 10.16, 8.604], [8.936, 8.612, 9.872], [3.3, 3.385, 10.024], [0.844, 4.069, 11.927], [9.349, 5.873, 6.034], [5.862, 9.851, 9.683], [1.057, 8.464, 11.636], [0.967, 8.177, 10.039], [8.902, 1.745, 8.102], [5.243, 1.843, 10.716], [9.834, 4.478, 6.747], [4.498, 5.703, 10.376], [7.537, 5.18, 14.365], [0.651, 2.888, 9.363], [1.863, 9.152, 6.902], [10.144, 7.732, 7.683], [6.03, 9.548, 5.192], [9.42, 3.087, 5.942], [0.948, 4.583, 6.896], [9.185, 1.55, 6.502], [3.348, 5.159, 8.079], [5.771, 6.657, 10.146], [7.209, 9.273, 7.528], [2.166, 7.961, 5.788], [6.207, 1.779, 13.231], [10.308, 8.651, 8.995], [7.979, 4.864, 12.76], [1.078, 0.036, 7.264], [4.611, 9.432, 7.371], [5.838, 8.989, 8.326], [5.655, 7.423, 8.714], [0.776, 0.071, 15.668], [8.796, 4.133, 17.916], [1.644, 4.313, 24.885], [7.764, 3.722, 15.093], [8.056, 4.557, 20.754], [4.082, 0.804, 24.935], [9.568, 0.541, 19.716], [9.007, 2.356, 20.503], [1.679, 2.566, 22.929], [2.426, 0.451, 17.729], [1.642, 0.813, 24.882], [6.895, 7.808, 24.886], [0.479, 0.808, 21.283], [5.52, 4.307, 23.412], [0.272, 4.31, 23.41], [8.188, 6.056, 24.51], [6.208, 6.036, 14.517], [7.027, 2.517, 20.801], [9.677, 0.459, 17.649], [9.709, 4.132, 19.746], [5.928, 3.01, 19.184], [4.085, 4.306, 24.936], [5.52, 0.805, 23.413], [9.333, 0.809, 24.938], [4.857, 8.836, 15.996], [1.681, 9.558, 22.928], [8.285, 7.367, 12.172], [9.336, 4.308, 24.936], [2.617, 8.198, 17.66], [3.283, 2.852, 18.973], [9.651, 2.561, 23.12], [0.586, 2.43, 19.062], [2.748, 5.631, 18.644], [8.186, 9.556, 24.511], [9.656, 9.561, 23.122], [4.403, 2.556, 23.122], [6.528, 9.707, 20.509], [0.779, 7.887, 15.723], [6.93, 6.059, 22.927], [9.654, 6.058, 23.116], [0.196, 6.027, 19.45], [9.598, 4.438, 16.175], [5.889, 7.877, 21.297], [0.917, 1.532, 17.109], [8.185, 2.558, 24.513], [4.405, 9.555, 23.12], [6.931, 9.552, 22.929], [6.895, 4.31, 24.883], [1.644, 7.807, 24.879], [4.043, 9.808, 17.47], [1.681, 6.055, 22.924], [9.696, 7.845, 19.616], [0.604, 4.212, 21.258], [4.405, 6.056, 23.12], [0.269, 0.812, 23.412], [5.826, 0.884, 21.352], [2.972, 0.7, 20.718], [5.59, 4.224, 21.237], [1.914, 9.527, 20.854], [1.973, 2.407, 20.662], [9.336, 7.806, 24.932], [8.57, 9.368, 20.451], [0.272, 7.807, 23.408], [5.523, 7.805, 23.413], [2.936, 6.055, 24.508], [2.935, 2.558, 24.511], [4.085, 7.805, 24.936], [6.669, 6.082, 20.756], [2.936, 9.554, 24.51], [6.928, 2.556, 22.93], [6.892, 0.807, 24.883], [1.828, 6.102, 20.758], [4.471, 3.347, 14.793], [3.126, 4.369, 20.845], [3.31, 6.108, 15.915], [7.478, 0.841, 19.462], [3.996, 2.906, 16.367], [8.83, 9.42, 15.08], [4.755, 4.204, 17.385], [0.509, 9.479, 19.423], [10.1, 2.592, 15.784], [7.892, 6.96, 19.491], [4.291, 7.533, 13.952], [0.397, 7.727, 21.338], [2.179, 6.512, 17.156], [0.687, 5.505, 16.768], [8.619, 1.659, 13.541], [7.344, 1.841, 17.097], [4.486, 4.166, 19.466], [9.387, 8.272, 17.623], [5.438, 9.445, 18.838], [2.207, 2.958, 16.314], [2.866, 7.779, 20.641], [10.175, 9.205, 16.188], [5.316, 5.831, 19.234], [6.745, 7.222, 17.025]]}, "structure_after_r2SCAN": {"cell_angstrom": [10.5, 10.5, 30.0], "elements": "O O O Si O Si Si Si O O O O O O Si O Si Si O O O O O O Si O Si O O Si Si Si O Si O O O Si Si O O O O O O O O Si O O O Si O Si O O O O O O Si O Si O Si O Si O Si O Si O O O O O O O Hf O O O O O O Hf Hf Hf O Hf O Hf O O Hf O O O O O O O O O O Hf O O Hf O O O O Hf O Hf Hf O O O O Hf O Hf O O Hf O O O Hf Hf O O Hf Hf Hf Hf O Hf Hf O O Hf O O O O W O O O O O Ba O W O Ba Ba W O O O O W O Ba", "tags": "101000111111111001111000110001010101111100111011101011100000001001110000112112112122122211111222121211211222112211112222212112211111212222212221111111111111111111111111", "positions_angstrom": [[4.314, 1.452, 16.521], [4.009, 0.845, 5.658], [0.889, 1.422, 11.65], [4.506, 9.771, 5.773], [3.148, 3.468, 6.126], [2.521, 4.906, 6.722], [3.235, 4.952, 9.662], [9.496, 2.923, 9.053], [4.98, 10.158, 12.178], [9.718, 5.736, 10.84], [8.137, 6.246, 15.024], [10.126, 9.2, 12.095], [1.832, 5.587, 10.128], [5.667, 7.857, 11.282], [4.979, 1.34, 12.327], [4.399, 2.02, 8.018], [7.486, 9.611, 5.965], [4.016, 1.986, 9.64], [3.34, 1.439, 12.585], [2.933, 0.807, 10.057], [7.518, 9.846, 11.689], [7.993, 0.663, 5.824], [10.472, 0.589, 6.208], [8.596, 8.468, 5.55], [6.006, 9.451, 11.204], [7.119, 5.852, 10.305], [9.773, 7.464, 6.106], [3.448, 8.718, 5.062], [9.188, 4.302, 8.236], [2.35, 0.661, 11.582], [3.411, 1.947, 6.721], [8.226, 5.901, 11.503], [0.634, 7.739, 5.217], [0.382, 2.798, 10.982], [2.069, 1.305, 7.379], [2.151, 9.554, 11.944], [1.18, 6.942, 12.239], [8.699, 8.777, 11.467], [0.758, 5.61, 11.321], [9.207, 2.761, 10.687], [2.666, 6.396, 6.014], [0.243, 10.16, 8.604], [8.893, 8.654, 9.844], [3.276, 3.391, 10.008], [0.806, 4.07, 11.912], [9.349, 5.873, 6.034], [5.83, 9.879, 9.658], [0.992, 8.465, 11.614], [0.924, 8.158, 10.02], [8.902, 1.745, 8.102], [5.206, 1.861, 10.737], [9.834, 4.478, 6.747], [4.456, 5.732, 10.373], [7.085, 5.316, 14.159], [0.63, 2.891, 9.358], [1.863, 9.152, 6.902], [10.144, 7.732, 7.683], [6.03, 9.548, 5.192], [9.42, 3.087, 5.942], [0.948, 4.583, 6.896], [9.185, 1.55, 6.502], [3.348, 5.159, 8.079], [5.738, 6.674, 10.154], [7.209, 9.273, 7.528], [2.166, 7.961, 5.788], [6.093, 1.781, 13.303], [10.271, 8.661, 8.994], [7.867, 4.902, 12.69], [1.078, 0.036, 7.264], [4.611, 9.432, 7.371], [5.838, 8.989, 8.326], [5.655, 7.423, 8.714], [-0.014, 0.451, 15.219], [8.28, 4.337, 17.732], [1.145, 4.457, 24.619], [7.282, 3.931, 14.989], [7.547, 4.703, 20.536], [3.584, 0.948, 24.669], [9.071, 0.702, 19.443], [8.504, 2.505, 20.251], [1.18, 2.71, 22.663], [1.886, 0.58, 17.171], [1.144, 0.957, 24.616], [6.397, 7.952, 24.62], [-0.02, 0.958, 21.008], [5.022, 4.451, 23.146], [-0.226, 4.454, 23.144], [7.69, 6.2, 24.244], [5.724, 6.091, 13.996], [6.515, 2.657, 20.543], [9.182, 0.601, 17.34], [9.191, 4.291, 19.55], [5.41, 3.158, 18.916], [3.587, 4.45, 24.67], [5.022, 0.949, 23.147], [8.835, 0.953, 24.672], [4.403, 9.05, 15.764], [1.182, 9.702, 22.662], [8.25, 7.395, 12.112], [8.838, 4.452, 24.67], [2.245, 8.388, 17.544], [2.785, 3.004, 18.682], [9.153, 2.705, 22.854], [0.082, 2.543, 18.778], [2.249, 5.792, 18.386], [7.688, 9.7, 24.245], [9.158, 9.705, 22.856], [3.905, 2.7, 22.856], [6.062, 9.849, 20.272], [0.361, 8.268, 15.64], [6.432, 6.203, 22.661], [9.156, 6.202, 22.85], [-0.304, 6.184, 19.193], [9.074, 4.749, 16.029], [5.39, 8.023, 21.028], [0.414, 1.769, 16.795], [7.687, 2.702, 24.247], [3.907, 9.699, 22.854], [6.433, 9.696, 22.663], [6.396, 4.454, 24.617], [1.146, 7.951, 24.613], [3.594, 10.001, 17.223], [1.183, 6.199, 22.658], [9.194, 8.001, 19.342], [0.128, 4.348, 20.989], [3.907, 6.2, 22.854], [-0.229, 0.956, 23.146], [5.323, 1.026, 21.075], [2.442, 0.812, 20.324], [5.074, 4.362, 20.963], [1.388, 9.646, 20.588], [1.462, 2.526, 20.392], [8.838, 7.95, 24.666], [8.099, 9.528, 20.197], [-0.226, 7.951, 23.142], [5.025, 7.949, 23.147], [2.438, 6.199, 24.242], [2.437, 2.702, 24.245], [3.587, 7.949, 24.67], [6.156, 6.231, 20.51], [2.438, 9.698, 24.244], [6.43, 2.7, 22.664], [6.394, 0.951, 24.617], [1.326, 6.255, 20.508], [4.03, 3.432, 14.55], [2.642, 4.538, 20.58], [2.838, 6.374, 15.688], [6.997, 0.995, 19.199], [3.499, 3.058, 16.126], [8.282, 9.49, 14.819], [4.238, 4.396, 17.103], [0.012, 9.632, 19.12], [9.656, 2.948, 15.572], [7.401, 7.104, 19.266], [3.929, 7.728, 13.738], [-0.105, 7.896, 21.063], [1.714, 6.764, 16.943], [0.191, 5.826, 16.503], [8.57, 1.713, 13.585], [6.815, 2.077, 16.85], [3.972, 4.328, 19.201], [8.785, 8.494, 17.377], [5.002, 9.588, 18.574], [1.714, 3.183, 16.016], [2.368, 7.917, 20.403], [9.597, 9.484, 15.98], [4.834, 5.977, 18.96], [6.235, 7.416, 16.868]]}, "run_times": ["melt and quench of 2 cells with the learned potential PET-MAD, 64 runs (168 atoms): 2,217 to 6,016 s each on 4 vCPUs (AMD EPYC, Intel Xeon).", "r²SCAN relaxation, 128 runs (168 atoms): 144 to 1,282 s each on 16 vCPUs (AMD EPYC, Intel Xeon).", "HSE06 single point, 4 runs (168 atoms): 447 to 1,241 s each on 16 vCPUs (AMD EPYC, Intel Xeon)."]}